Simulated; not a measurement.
{"series": "Guests put into the same voids of amorphous TaC, in which only the guest changes", "guest": "Sb", "host": "amorphous TaC", "what": "One extra Sb atom, put in turn into each cell's roomiest void and the roomiest that lies 4.5 Å or more from that, and the lowest way that was found out of the place in which it comes to rest. That can be the site of a host atom, which it has pushed away. These are single hops, often uphill or with neighbours moving too, and not a path across the film.", "method": "Plane-wave PAW DFT in our DFT code, in neutral cells at the host's own lattice, with a Gaussian smearing of 0.1 eV and no vibrational terms. r²SCAN relaxed the atoms to about 0.025 eV/Å, and ran climbing-image elastic bands to 0.06, at the one k-point (¼, ¼, ¼) and without the program's default test that a top has only one unstable direction. Its energies are single points with a search for lower electronic states, on a shifted 2×2×2 mesh, with a smooth cutoff centred on 510 eV, and are extrapolated to no smearing. PBEsol and RPBE have the same structures, scaled to the host's volume in that functional, with no relaxation or search of their own, so a very low barrier can come out negative. They start from r²SCAN's state, or for a foreign guest from V to Ni afresh, with a moment on it.", "search": "The learned potential PET-MAD-S 1.6 let the guest fall, up to six times, to any lower state that it found within 2 Å or behind a barrier under 0.3 eV. It then pulled it in up to 16 directions until it rested in a well 2 Å or more away, and relaxed up to six of those paths. r²SCAN ran up to four of the lowest. From r²SCAN's start, another learned potential then made bands to up to 32 points around the guest, and r²SCAN ran up to three of the lowest. Where r²SCAN met a lower start, both searches proposed again from there, for up to six rounds in all. r²SCAN's lowest band from the last start that moves the guest 1.8 Å or more is given, with any that ends in a well preferred. In 3 of the voids a like guest's result pointed to a much lower path or site, so its path, or its whole structure with this guest in its place, was tried too, with more rounds from any lower start. ", "definitions": "The solution energy is the cell's with the guest, less the host's and that of an atom of the guest's element. Where the host relaxed to a lower state once the guest was taken out, that state is the reference (host_settled_by_eV). The barrier is the path's top over its start, and the top over the element is the sum of those two. Any settling of the glass along the path counts in its top and end. An element's reference is its crystal, relaxed in each functional: rhombohedral Sb. A rate is (kT/h) exp(−barrier/kT), with that prefactor assumed, for a guest that is already at the start. It ignores the hop back, and so is no rate of diffusion. Neighbours lie within 0.45 Å of the sum of the two covalent radii. Charges and volumes are Bader's, and are null where the program warned of unstable basins at or beside the guest, and for Be, whose charges proved erratic. Moments are Hirshfeld's, and in a host that is otherwise no magnet a small one on the cell alone may be an artefact. atoms_near lists those within 3.6 Å of the guest, by their x, y and z from it in Å. band is at the one k-point, and gives each image's distance of the guest from its start in Å, and its energy in eV. Of the other bands, an unfinished one was usually stopped as too high, so its top is no saddle, and one to no well ends under 0.05 eV below its top. band's_warnings are the program's own codes. estimated_change_at_a_relaxed_volume_eV comes from the pressures and the bulk modulus, and isn't included in any value.", "lab_check": "This missed its check. It rests on three loose measurements of Cu's activation energy, with a mark of 25% on average. The last probably includes the energy of solution, and our mean top over the element is 58% under it. We found no value that we could use for amorphous Ta–N, Ta–Si–N, Ti–Si–N, W–N or a carbide. In 32 scored cases in metallic glasses the same barrier was on average 53% off, and too low in all. So these single hops' barriers and rates shouldn't be taken for those of long-range diffusion. No solution energy was checked.", "known_errors": "Sites differ, so in nitrides and carbides a case's mean solution energy has a standard error of about 0.24 eV (34% of its typical size), and its mean barrier one of 0.23 eV (18%). In other hosts those are 0.16 eV (26%) and 0.18 eV (16%). A missed path leaves a barrier too high, and a missed site leaves a solution energy too high and usually its barrier too low. A settling of the glass that no run exposed counts as binding, and leaves a solution energy too low. The later rounds of the search lowered the first round's top by over 0.1 eV in 161 of 791 voids. In 5% of hops the motion across the top is chiefly the host's, so the barrier of the guest's own step may differ. In 15 cases, a search twice as hard from another seed moved 90 solution energies by a mean of 0.24 eV (31% of their mean size): 22 down and 14 up by over 0.1 eV, and at worst by 2.0. It moved 88 barriers by a mean of 0.29 eV (22% of their mean size): 22 down and 24 up by over 0.1 eV, and at worst by 2.5. It moved those 15 cases' mean barriers by a mean of 0.16 eV (12% of their mean size). Going from the one k-point to the mesh moved 1309 barriers of voids and vacancies by a mean of 0.05 eV (5% of their mean size), and a 3×3×3 mesh then moved 16 voids' barriers by a mean of 0.02 eV (1% of their mean size). VASP's r²SCAN, on the same structures, differed from 23 barriers by a mean of 0.005 eV (0.5% of their mean size). The test of a top's order left 13 voids' barriers unchanged, 12 of them in metallic glasses. Three more, in trial cells of nitrides, gave no comparison, as the repeat found a lower start. No larger cell was tried.", "the_host": {"cells": "3 periodic cells with no surface, chosen from four or five for a low energy and no strong Bragg peak, though so small a cell can be partly ordered or demixed. Learned potentials quenched them from the melt (NEP89, under 1 GPa, at about 800 K/ps; PET-MAD-S 1.6 at about 400 K/ps). The learned PET-MAD-S 1.6 annealed each briefly and kept whichever of 440 or more local disturbances, swaps of unlike atoms among them, lowered it, and r²SCAN relaxed it to about zero stress. Such a glass can still settle further, and a deposited film can be more porous, less pure or crystalline.", "atoms_in_a_cell": {"C": 56, "Ta": 56}, "in_r²SCAN_without_spin": {"density_g_cm3": 13.17, "one_cell's_rough_bulk_modulus_GPa": 240, "states_at_the_Fermi_level_per_eV_and_atom": 0.29, "mean_Bader_charges_e": {"C": -1.66, "Ta": 1.66}}}, "over_the_voids": {"solution_energy_eV": {"count": 6, "mean": {"r²SCAN": 1.43, "PBEsol": 0.99, "RPBE": 1.45}, "r²SCAN's_range": [3.51], "r²SCAN's_standard_error": 0.54, "methods'_agreement_beyond_0.05_eV": {"on_each_member's_sign": {"agree": 5, "disagree": 1}, "on_each_pair's_order": {"agree": 15, "disagree": 0}}}, "barrier_eV": {"count": 6, "mean": {"r²SCAN": 2.5, "PBEsol": 2.48, "RPBE": 2.32}, "r²SCAN's_range": [1.17, 4.53], "r²SCAN's_standard_error": 0.6, "methods'_agreement_beyond_0.05_eV": {"on_each_member's_sign": {"agree": 6, "disagree": 0}, "on_each_pair's_order": {"agree": 15, "disagree": 0}}}, "top_over_the_element_eV": {"count": 6, "mean": {"r²SCAN": 3.94, "PBEsol": 3.47, "RPBE": 3.76}, "r²SCAN's_range": [1.88, 6.33], "r²SCAN's_standard_error": 0.65, "methods'_agreement_beyond_0.05_eV": {"on_each_member's_sign": {"agree": 6, "disagree": 0}, "on_each_pair's_order": {"agree": 15, "disagree": 0}}}}, "voids": [{"cell": 1, "doubts": ["Some of these results are doubtful; see the notes after them."], "solution_energy_eV": {"PBEsol": 0.55, "RPBE": 1.07}, "barrier_eV": {"r²SCAN": 1.53, "PBEsol": 1.76, "RPBE": 1.48}, "top_over_the_element_eV": {"r²SCAN": 2.55, "PBEsol": 2.3, "RPBE": 2.55}, "end_over_start_eV": {"r²SCAN": 0.59, "PBEsol": 0.94, "RPBE": 0.7}, "log10_of_the_hop's_rate_per_s": {"100 °C": {"r²SCAN": -7.8, "PBEsol": -10.8, "RPBE": -7.0, "spread": 3.8}, "400 °C": {"r²SCAN": 1.7, "PBEsol": 0.0, "RPBE": 2.1, "spread": 2.1}}, "host_settled_by_eV": {"r²SCAN": 0.81}, "in_r²SCAN": {"start's_distance_from_the_void_Å": 0.3, "at_the_start": {"neighbours": {"Ta": {"count": 8, "shortest_Å": 2.68, "mean_Å": 2.98}}, "charge_e": -0.62, "volume_Å³": 23.5, "moment_μB": 0.0, "atoms_near": "Ta -1.05 -2.45 0.26; C 2.49 -0.76 -0.72; Ta -1.58 1.30 -1.85; C -0.74 -1.30 2.35; Ta 2.57 1.15 0.46; Ta 1.64 0.43 -2.31; Ta -2.55 -0.16 1.38; Ta 1.09 0.16 2.79; C 1.11 2.15 1.82; C 1.74 2.27 -1.08; Ta -0.62 -1.49 -2.81; C -3.29 1.03 -0.28; C -0.04 -3.14 -1.48; Ta 0.39 3.50 0.24"}, "host_atoms_displaced_over_1_Å_at_the_start": {"C": 2}, "rise_in_the_cell's_pressure_on_insertion_GPa": 2.19, "estimated_change_at_a_relaxed_volume_eV": {"solution_energy": -0.16, "barrier": -0.19}, "at_the_top": {"neighbours": {"Ta": {"count": 7, "shortest_Å": 2.61, "mean_Å": 2.93}}, "charge_e": -0.64, "volume_Å³": 24.3, "moment_μB": 0.0, "atoms_near": "Ta -1.23 -2.30 0.02; Ta 1.26 1.24 2.02; C 0.15 2.68 0.21; Ta -1.26 2.11 -1.30; C -2.15 -1.00 -1.53; Ta 1.87 1.95 -1.00; C 2.77 0.56 0.68; Ta -0.19 -0.30 -2.91; C 0.78 -2.76 1.11; C 0.38 1.71 -2.63; Ta -2.42 -0.03 2.19; Ta 2.56 -1.45 1.61; Ta 0.08 -1.95 2.99"}, "moving_most_across_the_top": "the guest", "at_the_end": {"neighbours": {"C": {"count": 1, "shortest_Å": 2.53, "mean_Å": 2.53}, "Ta": {"count": 6, "shortest_Å": 2.61, "mean_Å": 2.85}}, "charge_e": -0.47, "volume_Å³": 23.8, "moment_μB": 0.0}, "jump_Å": 4.07, "neighbours_left_behind": 7, "other_atoms_that_moved_over_1_Å": ["Ta 1.4", "C 1.1"], "band": [[0.0, 0.0], [0.4, 0.26], [1.1, 0.52], [1.6, 0.82], [2.5, 1.56], [3.1, 1.41], [3.3, 1.46], [3.6, 1.34], [3.8, 1.11], [4.1, 0.68]], "other_bands'_tops_eV": ["1.67", "3.29 (unfinished)", "6.56 (unfinished)"], "moved_with_spin": false, "rise_in_the_cell's_pressure_from_start_to_top_GPa": 1.34}, "notes_on_the_results": {"doubts": ["The host settled by 0.8 eV around this guest, so its cell is no longer quite the one that other guests met."]}}, {"cell": 1, "doubts": ["Some of these results are doubtful; see the notes after them."], "solution_energy_eV": {"PBEsol": -0.11, "RPBE": 0.46}, "barrier_eV": {"r²SCAN": 1.47, "PBEsol": 1.37, "RPBE": 1.31}, "top_over_the_element_eV": {"r²SCAN": 1.88, "PBEsol": 1.27, "RPBE": 1.77}, "end_over_start_eV": {"r²SCAN": 1.05, "PBEsol": 0.91, "RPBE": 0.96}, "log10_of_the_hop's_rate_per_s": {"100 °C": {"r²SCAN": -6.9, "PBEsol": -5.7, "RPBE": -4.8, "spread": 2.1}, "400 °C": {"r²SCAN": 2.2, "PBEsol": 2.9, "RPBE": 3.3, "spread": 1.1}}, "host_settled_by_eV": {"r²SCAN": 1.61}, "in_r²SCAN": {"start's_distance_from_the_void_Å": 0.4, "at_the_start": {"neighbours": {"C": {"count": 1, "shortest_Å": 2.47, "mean_Å": 2.47}, "Ta": {"count": 9, "shortest_Å": 2.7, "mean_Å": 3.03}}, "charge_e": -0.33, "volume_Å³": 22.4, "moment_μB": 0.0, "atoms_near": "C 0.45 -2.27 -0.86; Ta -2.64 0.32 0.44; Ta 2.54 1.06 0.06; C 2.49 -0.40 -1.32; C 1.32 2.14 1.49; Ta 2.06 -2.02 0.59; Ta -0.79 -1.34 -2.50; Ta -1.21 -2.64 0.59; C -2.44 -1.68 -0.91; Ta -1.19 -0.34 2.94; C 1.57 2.47 -1.34; Ta -1.70 1.72 -2.18; Ta 1.41 0.84 -2.81; Ta 1.56 0.49 2.85; C -2.50 2.35 -0.37; C -2.19 1.41 2.28; C 3.11 -0.39 1.57"}, "host_atoms_displaced_over_1_Å_at_the_start": {"C": 4, "Ta": 1}, "rise_in_the_cell's_pressure_on_insertion_GPa": 1.65, "estimated_change_at_a_relaxed_volume_eV": {"solution_energy": -0.02, "barrier": -0.02}, "at_the_top": {"neighbours": {"C": {"count": 2, "shortest_Å": 2.17, "mean_Å": 2.31}, "Ta": {"count": 7, "shortest_Å": 2.8, "mean_Å": 3.11}}, "charge_e": 0.13, "volume_Å³": 23.2, "moment_μB": 0.0, "atoms_near": "C 1.65 0.39 1.36; C -2.29 0.58 -0.61; C 2.05 0.80 -1.56; Ta -2.33 -1.53 0.27; Ta -1.39 0.00 -2.45; Ta -0.33 0.59 2.80; Ta 2.94 -0.60 -0.11; Ta 2.28 2.27 0.00; C -2.40 -0.69 2.19; Ta 1.68 -0.89 -2.96; Ta 1.93 -1.29 2.66; Ta -3.13 1.21 1.25"}, "moving_most_across_the_top": "the guest", "at_the_end": {"neighbours": {"C": {"count": 2, "shortest_Å": 2.29, "mean_Å": 2.34}, "Ta": {"count": 9, "shortest_Å": 2.78, "mean_Å": 3.06}}, "charge_e": -0.01, "volume_Å³": 21.3, "moment_μB": 0.0}, "jump_Å": 2.74, "neighbours_left_behind": 7, "other_atoms_that_moved_over_1_Å": [], "band": [[0.0, 0.0], [0.1, 0.18], [0.4, 0.29], [0.7, 0.43], [1.2, 1.09], [1.8, 1.44], [2.3, 1.21], [2.8, 1.04], [2.7, 1.08]], "band's_warnings": ["neb_end_point"], "other_bands'_tops_eV": ["1.49", "1.50", "5.13 (unfinished)", "7.99 (unfinished)"], "moved_with_spin": false, "rise_in_the_cell's_pressure_from_start_to_top_GPa": 0.45}, "notes_on_the_results": {"doubts": ["The host settled by 1.6 eV around this guest, so its cell is no longer quite the one that other guests met."]}}, {"cell": 2, "took_the_site_of_a_host_atom": "Ta", "solution_energy_eV": {"r²SCAN": 3.51, "PBEsol": 3.37, "RPBE": 3.46}, "barrier_eV": {"r²SCAN": 1.17, "PBEsol": 1.03, "RPBE": 0.93}, "top_over_the_element_eV": {"r²SCAN": 4.67, "PBEsol": 4.4, "RPBE": 4.4}, "end_over_start_eV": {"r²SCAN": 0.17, "PBEsol": 0.12, "RPBE": 0.03}, "log10_of_the_hop's_rate_per_s": {"100 °C": {"r²SCAN": -2.9, "PBEsol": -1.0, "RPBE": 0.3, "spread": 3.2}, "400 °C": {"r²SCAN": 4.4, "PBEsol": 5.5, "RPBE": 6.2, "spread": 1.8}}, "in_r²SCAN": {"start's_distance_from_the_void_Å": 2.7, "at_the_start": {"neighbours": {"C": {"count": 2, "shortest_Å": 2.24, "mean_Å": 2.32}, "Ta": {"count": 8, "shortest_Å": 2.65, "mean_Å": 2.93}}, "charge_e": 0.04, "volume_Å³": 20.1, "moment_μB": 0.0, "atoms_near": "C 0.04 0.74 -2.11; C 0.30 0.20 2.37; Ta 1.65 1.69 -1.21; C 1.07 -2.40 0.91; Ta -1.67 1.85 -1.27; Ta -0.83 -1.66 2.14; Ta -0.48 -2.80 -0.57; Ta -1.12 -0.89 -2.58; Ta -1.65 1.16 2.17; Ta 2.40 -1.74 -0.66; C 2.15 2.13 0.91; C 0.79 -2.08 -2.25; C -2.66 -0.62 1.76; Ta 1.98 -1.22 2.39; C -2.64 1.99 0.58; C -2.38 -2.00 -1.25; C 2.82 -0.12 -1.81; C 3.40 -0.59 0.96"}, "host_atoms_displaced_over_1_Å_at_the_start": {"C": 3, "Ta": 3}, "rise_in_the_cell's_pressure_on_insertion_GPa": 4.99, "estimated_change_at_a_relaxed_volume_eV": {"solution_energy": -0.43, "barrier": -0.18}, "at_the_top": {"neighbours": {"C": {"count": 2, "shortest_Å": 2.27, "mean_Å": 2.28}, "Ta": {"count": 6, "shortest_Å": 2.64, "mean_Å": 3.03}}, "charge_e": 0.41, "volume_Å³": 21.1, "moment_μB": 0.0}, "moving_most_across_the_top": "the guest", "at_the_end": {"neighbours": {"C": {"count": 3, "shortest_Å": 2.19, "mean_Å": 2.24}, "Ta": {"count": 9, "shortest_Å": 2.74, "mean_Å": 3.0}}, "charge_e": 0.54, "volume_Å³": 17.4, "moment_μB": 0.0}, "jump_Å": 2.91, "neighbours_left_behind": 7, "other_atoms_that_moved_over_1_Å": [], "band": [[0.0, 0.0], [0.2, 0.19], [0.5, 0.35], [0.7, 0.44], [1.1, 0.97], [1.6, 1.21], [2.2, 0.82], [2.7, 0.42], [2.9, 0.14]], "other_bands'_tops_eV": ["1.21", "2.05 (unfinished)", "4.99 (unfinished)"], "moved_with_spin": false, "rise_in_the_cell's_pressure_from_start_to_top_GPa": 0.96}}, {"cell": 2, "doubts": ["Some of these results are doubtful; see the notes after them."], "solution_energy_eV": {"r²SCAN": 2.13, "PBEsol": 1.74, "RPBE": 2.06}, "barrier_eV": {"r²SCAN": 4.2, "PBEsol": 4.15, "RPBE": 4.0}, "top_over_the_element_eV": {"r²SCAN": 6.33, "PBEsol": 5.89, "RPBE": 6.06}, "end_over_start_eV": {"r²SCAN": 4.25, "PBEsol": 4.1, "RPBE": 4.02}, "log10_of_the_hop's_rate_per_s": {"100 °C": {"r²SCAN": -43.9, "PBEsol": -43.1, "RPBE": -41.1, "spread": 2.8}, "400 °C": {"r²SCAN": -18.3, "PBEsol": -17.9, "RPBE": -16.8, "spread": 1.5}}, "in_r²SCAN": {"start's_distance_from_the_void_Å": 2.4, "at_the_start": {"neighbours": {"Ta": {"count": 9, "shortest_Å": 2.65, "mean_Å": 2.99}}, "charge_e": -0.72, "volume_Å³": 24.3, "moment_μB": 0.0, "atoms_near": "Ta -1.04 -1.03 -2.20; C 0.72 2.15 1.54; C 2.61 -0.95 0.62; Ta -0.90 2.70 0.18; Ta 2.39 1.54 0.28; Ta -2.85 0.63 -0.02; Ta 1.32 -2.65 -0.11; C -2.38 -0.31 1.81; Ta -0.71 1.10 2.76; Ta 1.63 -0.83 2.46; Ta 1.01 1.21 -2.70; C 0.72 -2.28 -2.15; C 0.66 -2.60 2.13; Ta -1.33 -1.80 2.66"}, "host_atoms_displaced_over_1_Å_at_the_start": {"C": 4}, "rise_in_the_cell's_pressure_on_insertion_GPa": 4.37, "estimated_change_at_a_relaxed_volume_eV": {"solution_energy": -0.33, "barrier": -0.25}, "at_the_top": {"neighbours": {"C": {"count": 1, "shortest_Å": 2.4, "mean_Å": 2.4}, "Ta": {"count": 8, "shortest_Å": 2.58, "mean_Å": 2.99}}, "charge_e": -0.44, "volume_Å³": 23.5, "moment_μB": 0.0, "atoms_near": "C 0.83 0.79 2.11; Ta -0.91 -1.79 -1.63; Ta -1.40 2.15 0.73; C -0.48 2.52 -1.17; Ta 2.14 -1.21 -1.38; Ta 2.61 0.59 0.94; Ta -2.91 -0.19 0.61; Ta -1.86 0.92 -2.21; C 2.48 -1.71 0.93; C 0.76 -3.05 -1.30; C 2.18 2.65 0.31; Ta -0.81 0.34 3.37; Ta 1.44 -1.38 2.88; C -0.78 -0.53 -3.38; C -2.46 -1.09 2.39"}, "moving_most_across_the_top": "the guest", "at_the_end": {"neighbours": {"C": {"count": 1, "shortest_Å": 2.18, "mean_Å": 2.18}, "Ta": {"count": 7, "shortest_Å": 2.65, "mean_Å": 2.86}}, "charge_e": -0.2, "volume_Å³": 21.5, "moment_μB": 0.0}, "jump_Å": 2.24, "neighbours_left_behind": 5, "other_atoms_that_moved_over_1_Å": ["Ta 2.3", "C 1.1", "Ta 1.1"], "band": [[0.0, 0.0], [0.1, 0.27], [0.1, 1.23], [0.1, 2.11], [0.2, 3.05], [0.2, 3.89], [0.2, 3.9], [0.5, 3.94], [1.0, 4.13], [1.7, 4.03], [2.2, 3.99]], "other_bands'_tops_eV": ["4.42 (unfinished)", "6.15 (unfinished)"], "moved_with_spin": false, "rise_in_the_cell's_pressure_from_start_to_top_GPa": 1.39}, "notes_on_the_results": {"doubts": ["The end lies under 0.05 eV below the top, on the band or in the single points, so the guest may fall straight back."]}}, {"cell": 3, "doubts": ["Some of these results are doubtful; see the notes after them."], "solution_energy_eV": {"PBEsol": -0.84, "RPBE": -0.13}, "barrier_eV": {"r²SCAN": 4.53, "PBEsol": 4.48, "RPBE": 4.19}, "top_over_the_element_eV": {"r²SCAN": 4.31, "PBEsol": 3.63, "RPBE": 4.06}, "end_over_start_eV": {"r²SCAN": 2.84, "PBEsol": 2.79, "RPBE": 2.74}, "log10_of_the_hop's_rate_per_s": {"100 °C": {"r²SCAN": -48.3, "PBEsol": -47.6, "RPBE": -43.8, "spread": 4.5}, "400 °C": {"r²SCAN": -20.8, "PBEsol": -20.4, "RPBE": -18.3, "spread": 2.5}}, "host_settled_by_eV": {"r²SCAN": 0.84}, "in_r²SCAN": {"start's_distance_from_the_void_Å": 0.7, "at_the_start": {"neighbours": {"C": {"count": 1, "shortest_Å": 2.31, "mean_Å": 2.31}, "Ta": {"count": 6, "shortest_Å": 2.81, "mean_Å": 3.09}}, "charge_e": 0.01, "volume_Å³": 23.5, "moment_μB": 0.0, "atoms_near": "C 2.27 0.43 -0.18; C -1.79 2.05 0.58; Ta -0.73 0.83 -2.58; Ta -1.22 -2.06 -1.77; Ta -0.30 2.24 1.99; C 1.40 -1.73 2.05; Ta 2.14 -0.76 -2.04; C -2.67 -1.60 -0.23; C -0.79 0.41 2.99; Ta 1.97 2.09 -1.59; C 0.42 -1.08 -3.08; C -3.32 -0.49 0.36; Ta 1.09 -3.17 0.47; C 1.01 3.27 0.44; Ta 3.20 -1.12 1.07"}, "host_atoms_displaced_over_1_Å_at_the_start": {"C": 4, "Ta": 2}, "rise_in_the_cell's_pressure_on_insertion_GPa": 0.45, "estimated_change_at_a_relaxed_volume_eV": {"solution_energy": -0.03, "barrier": -0.3}, "at_the_top": {"neighbours": {"C": {"count": 4, "shortest_Å": 2.17, "mean_Å": 2.44}, "Ta": {"count": 7, "shortest_Å": 2.74, "mean_Å": 2.98}}, "charge_e": 0.31, "volume_Å³": 19.5, "moment_μB": 0.0, "atoms_near": "C 0.18 -0.18 -2.16; C -1.49 -1.36 1.46; C 1.77 -1.79 0.47; C 0.39 1.25 -2.20; C -0.17 2.30 -1.46; Ta 2.02 -0.22 1.84; Ta -2.70 0.22 0.43; Ta 0.87 -2.34 -1.36; Ta -0.83 0.22 2.75; C 0.76 1.59 2.41; Ta -0.23 2.94 0.97; Ta -1.82 -2.64 -0.26; Ta 0.21 -2.65 1.98; C 1.80 2.28 1.77; C -2.82 -1.31 -1.46; C -2.25 1.73 2.00"}, "moving_most_across_the_top": "C, 2.6 Å from the guest", "at_the_end": {"neighbours": {"C": {"count": 2, "shortest_Å": 2.13, "mean_Å": 2.29}, "Ta": {"count": 7, "shortest_Å": 2.75, "mean_Å": 2.97}}, "charge_e": 0.15, "volume_Å³": 20.1, "moment_μB": 0.0}, "jump_Å": 3.58, "neighbours_left_behind": 7, "other_atoms_that_moved_over_1_Å": ["C 1.4", "C 1.4", "C 1.4"], "band": [[0.0, 0.0], [0.2, 0.66], [0.3, 1.8], [0.9, 2.52], [1.8, 3.19], [1.9, 3.47], [2.4, 4.19], [3.0, 4.49], [3.4, 4.58], [3.5, 3.13], [3.6, 2.83]], "other_bands'_tops_eV": ["4.58"], "proposed_paths_that_gave_no_band": 1, "moved_with_spin": false, "rise_in_the_cell's_pressure_from_start_to_top_GPa": 2.7}, "notes_on_the_results": {"doubts": ["The host settled by 0.8 eV around this guest, so its cell is no longer quite the one that other guests met."]}}, {"cell": 3, "took_the_site_of_a_host_atom": "C", "solution_energy_eV": {"r²SCAN": 1.76, "PBEsol": 1.23, "RPBE": 1.76}, "barrier_eV": {"r²SCAN": 2.11, "PBEsol": 2.12, "RPBE": 1.99}, "top_over_the_element_eV": {"r²SCAN": 3.87, "PBEsol": 3.35, "RPBE": 3.75}, "end_over_start_eV": {"r²SCAN": 1.83, "PBEsol": 1.89, "RPBE": 1.73}, "log10_of_the_hop's_rate_per_s": {"100 °C": {"r²SCAN": -15.6, "PBEsol": -15.8, "RPBE": -14.0, "spread": 1.8}, "400 °C": {"r²SCAN": -2.6, "PBEsol": -2.7, "RPBE": -1.7, "spread": 1.0}}, "in_r²SCAN": {"start's_distance_from_the_void_Å": 1.2, "at_the_start": {"neighbours": {"C": {"count": 1, "shortest_Å": 2.45, "mean_Å": 2.45}, "Ta": {"count": 7, "shortest_Å": 2.73, "mean_Å": 2.94}}, "charge_e": -0.4, "volume_Å³": 22.6, "moment_μB": 0.0, "atoms_near": "C 2.37 -0.54 -0.26; C -0.82 -2.51 0.55; Ta -2.24 1.53 0.26; C 2.33 0.34 -1.38; Ta 1.45 -2.30 0.71; Ta -0.77 -0.04 -2.82; Ta -1.61 -1.16 2.19; Ta 1.13 2.03 -1.83; Ta 0.66 2.77 1.05; C -0.60 3.02 -0.72; Ta -2.58 -1.67 -0.82; C -3.17 -0.41 0.85; C 1.89 1.56 2.24; C -1.19 2.47 2.07; C -0.27 -2.98 1.91; Ta 0.09 1.06 3.41"}, "host_atoms_displaced_over_1_Å_at_the_start": {"C": 3}, "rise_in_the_cell's_pressure_on_insertion_GPa": 2.49, "estimated_change_at_a_relaxed_volume_eV": {"solution_energy": -0.12, "barrier": -0.09}, "at_the_top": {"neighbours": {"Ta": {"count": 6, "shortest_Å": 2.75, "mean_Å": 3.03}}, "charge_e": -0.36, "volume_Å³": 25.7, "moment_μB": 0.0, "atoms_near": "C 2.44 0.92 0.57; Ta -1.73 2.05 -0.60; Ta 1.31 2.61 0.05; Ta 0.18 -2.88 0.46; Ta -2.38 -1.24 1.18; C -1.95 0.45 -2.22; C 1.62 -2.15 -1.36; C 2.51 0.07 1.69; C -1.68 -2.57 -0.46; C -0.65 -2.00 2.50; Ta 1.46 -1.50 2.58; Ta 3.14 -1.18 -0.20; C -0.08 2.92 -1.69; C 0.80 -2.11 -2.56; Ta -1.93 1.89 2.31"}, "moving_most_across_the_top": "the guest", "at_the_end": {"neighbours": {"C": {"count": 1, "shortest_Å": 2.41, "mean_Å": 2.41}, "Ta": {"count": 7, "shortest_Å": 2.77, "mean_Å": 3.12}}, "charge_e": -0.1, "volume_Å³": 24.1, "moment_μB": 0.0}, "jump_Å": 2.6, "neighbours_left_behind": 5, "other_atoms_that_moved_over_1_Å": ["Ta 2.0", "C 1.5", "Ta 1.3"], "band": [[0.0, 0.0], [0.0, -0.01], [0.3, 0.27], [0.1, 0.72], [0.1, 1.61], [0.6, 1.6], [0.9, 1.34], [1.2, 1.7], [2.0, 2.2], [2.6, 1.97]], "other_bands'_tops_eV": ["1.52 (to no well)", "2.73 (unfinished)", "3.17 (unfinished)"], "moved_with_spin": false, "rise_in_the_cell's_pressure_from_start_to_top_GPa": 0.86}}], "run_times": ["a search for paths on the learned potential PET-MAD-S 1.6 (113 atoms): 3,163 s on 16 vCPUs (Intel Xeon).", "r²SCAN relaxations and elastic bands in our DFT code, for a guest in a void, 23 runs (113 atoms): 28 to 164 s each on one H100.", "searches for saddles and their ends with a learned potential, and not DFT, 10 runs (113 atoms): 14 to 152 s each on one shared H100.", "searches for lower electronic states, and single points in r²SCAN, PBEsol and RPBE, in our DFT code, 10 runs (112 to 113 atoms): 33 to 131 s each on one H100.", "a search for paths on the learned potential PET-MAD-S 1.6, 5 runs (113 atoms): 964 to 2,619 s each on 4 vCPUs (AMD EPYC, Intel Xeon).", "r²SCAN relaxation of an element's crystal in our DFT code (2 atoms): 18 s on 8 vCPUs (AMD EPYC).", "PBEsol relaxation of an element's crystal in our DFT code (2 atoms): 12 s on 8 vCPUs (AMD EPYC).", "RPBE relaxation of an element's crystal in our DFT code (2 atoms): 16 s on 8 vCPUs (AMD EPYC).", "searches for lower electronic states, and single points in r²SCAN, PBEsol and RPBE, in our DFT code, 2 runs (112 atoms): 33 to 38 s each on one H200."]}